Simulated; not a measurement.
{"formula": "LiCa2CoH6", "space_group": "Fm-3m", "property": "magnetic ground state among collinear orders", "method": {"name": "r²SCAN", "program": "dft", "known_error": "On insulators without a U in our tests, it told rightly whether a magnet has a net moment or is an antiferromagnet in 124 of 135, missed measured ordered moments by 0.4 μB on average, and gave an order to 9 of 22 that really have none. Its competing phases and elements may have used any of our builds. Put on one zero, their energies agreed within 0.13 meV per atom in nine of ten, but about one magnetic run in fifty ended in another state."}, "notes": ["The moments are spins alone, and a site's is that within a sphere whose radius is about 0.4 of its atom's shortest bond."], "caution": "Some of these results are doubtful; see the notes after them.", "values": {"magnetic_order": "antiferromagnetic", "kind_of_order_is_decided_in_this_method": true, "net_moment_μB_per_formula_unit": 0.0, "site_moments_μB": {"Co": [1.42, -1.42]}, "list_of_orders": [{"order": "the ground state's order (spins opposed in 2/3 of the Co–Co pairs at 5.06 Å and 1/3 at 7.16 Å)", "energy_meV_per_magnetic_atom": -67}, {"order": "spins opposed in 2/3 of the Co–Co pairs at 5.06 Å and none at 7.16 Å", "energy_meV_per_magnetic_atom": -64}, {"order": "spins opposed in half of the Co–Co pairs at 5.06 Å and all at 7.16 Å", "energy_meV_per_magnetic_atom": -56}, {"order": "parallel spins", "energy_meV_per_magnetic_atom": 0}]}, "structure": {"cell": {"a": 7.151}, "sites": [["Li", "4a", 0, 0, 0], ["Ca", "8c", 0.25, 0.25, 0.25], ["Co", "4b", 0.5, 0.5, 0.5], ["H", "24e", 0.2607, 0, 0]], "relaxed_in": "r²SCAN", "starting_structure": "a calculated one from the Open Quantum Materials Database"}, "ground_state": {"method": "r²SCAN", "program": "dft", "energy_above_hull_meV_per_atom": 0}, "notes_on_the_results": {"notes": ["By their coarse meshes of k-points, the list's energies can be several meV off.", "Spins are opposed in 2/3 of the Co–Co pairs at 5.06 Å and in 1/3 at 7.15 Å.", "This is the lowest state found from five collinear starts. The list's distances and energies, per Co, are from rougher runs with fewer k-points, on the structure relaxed from parallel spins. With the two compared states relaxed and with the full k-points, this state lies 68 meV per Co below parallel spins. The list leaves out the state without moments, which lies at +719.", "Without a U, the gap in r²SCAN of a compound with moments on an open d shell can be several times too narrow."]}}